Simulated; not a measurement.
{"formula": "Ba10CuRu4O20", "space_group": "I4/m", "property": "Mössbauer parameters", "of": {"nucleus": "99Ru"}, "method": {"name": "r²SCAN", "program": "dft", "known_error": "In our tests its isomer shifts missed 11 measured ones by 0.06 mm/s on average, of a range of 1.9."}, "notes": ["The parameters are for atoms at rest. Velocities are for the γ ray of 89.4 keV. They are calculated without the U, on the structure and in the magnetic order that r²SCAN+U gave. The coupling is eQVzz, for the excited level's tabulated quadrupole moment Q of +231 mb (Stone, IAEA, INDC(NDS)-0833, 2021).", "The hyperfine field rests on the calculated magnetic order, leaves out its orbital and dipolar parts, which can be as large, and isn't given as a value. In our tests on two oxides, with parallel spins, it was 0.9 and 2.9 times the measured one.", "The isomer shift is against Ru metal, from the density at the nucleus by a straight line that is fitted to the measured shifts of 11 sites. Four of those are complex ions, which we calculated in salts of our own choice. We haven't compared this nucleus's calculated couplings with measured ones.", "The gradients are those of the magnetic state, whose order, uneven filling of the orbitals or slight distortion can give a site a gradient or an asymmetry that the structure's symmetry forbids.", "The gradient at Ru depends on how its open d shell is filled, which spin–orbit coupling, left out here, can change. In our tests on four salts of Fe with nearly degenerate d orbitals, the splittings were mostly 1.6 to 3 times too large.", "Where the asymmetry is near 1, the signs and Vzz's axis say little.", "A range runs over a site's atoms, which the magnetic state makes differ.", "The remaining notes are on the crystal's structure and ground state.", "r²SCAN+U can choose the wrong magnetic order, or give one to a crystal that really has none.", "Where Cu is beyond divalent, the gap and the moments can be false: r²SCAN with a U gave both to LaCuO₃, whose films are paramagnetic metals (Wang et al., arXiv:2504.07369, 2025)."], "caution": "The crystal's structure or ground state is in some doubt; see the notes after the results.", "structure": {"cell": {"a": 9.061, "c": 13.195}, "sites": [["Ba", "4e", 0, 0, 0.3542], ["Ba", "16i", 0.0977, 0.294, 0.1431], ["Cu", "2a", 0, 0, 0], ["Ru", "8h", 0.1999, 0.5974, 0], ["O", "4c", 0, 0.5, 0], ["O", "4e", 0, 0, 0.1512], ["O", "8h", 0.1062, 0.7855, 0], ["O", "8h", 0.3038, 0.3954, 0], ["O", "16i", 0.0954, 0.2989, 0.3481]], "relaxed_in": "r²SCAN+U (U = 3 eV on Cu)", "starting_structure": "a guess, made by putting other elements into another crystal's structure, and relaxing or resizing it with learned potentials"}, "values": {"sites": {"Ru": {"isomer_shift_mm_per_s": {"from": -0.2, "to": -0.18}, "quadrupole_coupling_mm_per_s": {"from": -0.53, "to": 0.2}, "Vzz_1e21_V_per_m2": {"from": -6.79, "to": 2.54}, "asymmetry": {"from": 0.01, "to": 0.94}, "Vzz_axis": "towards a neighbouring O", "contact_hyperfine_field_T": null}}}, "ground_state": {"method": "r²SCAN+U", "program": "dft", "energy_above_hull_meV_per_atom": 3, "magnetic_order": "antiferromagnetic"}, "notes_on_the_results": {"notes": ["At Ru the calculation gives a contact hyperfine field of size 38.7 to 41.7 T.", "By Löwdin's projections, Ru's d orbitals hold 6.16 electrons, and dxy + dx²−y² − (dxz + dyz)/2 − dz² is −0.15, with z along the axis of Vzz. These counts move charge from anions to cations, so they compare only between sites with like neighbours, and to about 0.03 electron. A positive imbalance makes Vzz more positive, but uneven p orbitals, which aren't counted, often outweigh it.", "The remaining notes are on the crystal's structure and ground state.", "The lowest calculated mixture of competing phases rests on the fitted energy of Cu, with which that metal's compounds are usually off by 0.1 eV for each of its atoms, and seldom by over 0.3. Alloys and other metal-rich compounds of Cu are left out in r²SCAN+U, and one of them might lower the mixture.", "In its magnetic order, a distortion strains the crystal by up to 0.4% and shifts atoms by up to 0.03 Å, which is averaged out in the structure that is given.", "The electrons with a U may settle in several states, and this is the lowest that a search found in this cell.", "The crystal has moments on Ru, which has no U, and in our tests on such compounds so narrow a gap in r²SCAN+U was typically a seventh of HSE06's.", "The ground state leaves out spin–orbit coupling, which is strong on Ru, and can change or remove the moments, and with them the order and any gap."]}, "run_times": {"this_property": ["r²SCAN single point, 3 runs (70 atoms, spin-polarised): from 4.3 min (8 k-points) to 9.3 min (32 k-points) on 16 vCPUs (Intel Xeon), summing to 21 min.", "r²SCAN single point with electric field gradients (70 atoms, 32 k-points, spin-polarised): 6.3 min on 16 vCPUs (Intel Xeon).", "Together these used 7.2 vCPU-hours."]}}